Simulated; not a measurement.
{"formula": "CsNiSbCl6", "space_group": "P312", "property": "band gap", "method": {"name": "HSE06, without phonons or spin–orbit coupling, but for the values that name the coupling", "program": "dft", "known_error": "In our tests on 44 magnetic insulators of 3d metals, HSE06 missed the measured gap, mostly an edge of absorption, by 0.7 eV on average, and was usually too wide."}, "notes": ["The least direct gap is taken within one spin.", "HSE06's band edges were sought on its k-mesh, at points where the ground state's bands lie at or near their edges, and where its own levels pointed to a narrower gap. So a place that symmetry doesn't fix is usually taken from those bands, and is only rough.", "Excitations within a partly filled d shell can absorb light far below this gap.", "That is with the moments along c, and is only an estimate, since a magnet's band edges may be other states in the two methods.", "Coordinates of k are in the reciprocal axes of the conventional cell.", "The remaining notes are on the crystal's structure and ground state.", "r²SCAN+U+rVV10 can choose the wrong magnetic order, or give one to a crystal that really has none."], "caution": "The crystal's structure or ground state is in some doubt; see the notes after the results.", "values": {"band_gap_eV": 3.44, "gap_type": "indirect, but nearly direct", "valence_top_at": "near k = (0.25, 0, 0.5)", "conduction_bottom_at": "near k = (0.67, −0.33, 0.17)", "least_direct_gap_eV": 3.45, "least_direct_gap_at": "near k = (0.38, −0.11, 0.43)", "band_gap_with_spin_orbit_eV": 3.43, "sizes_of_the_largest_moments_within_atomic_spheres_μB": {"Ni": 1.7}}, "structure": {"cell": {"a": 6.567, "c": 7.758}, "sites": [["Cs", "1a", 0, 0, 0], ["Ni", "1d", "1/3", "2/3", 0.5], ["Sb", "1f", "2/3", "1/3", 0.5], ["Cl", "6l", 0.0275, 0.3781, 0.6851]], "relaxed_in": "r²SCAN+U+rVV10 (U = 2.4 eV on Ni)", "starting_structure": "a calculated one from the Alexandria database"}, "ground_state": {"method": "r²SCAN+U+rVV10", "program": "dft", "energy_above_hull_meV_per_atom": 77, "band_gap_eV": 2.57, "band_gap_with_spin_orbit_eV": 2.56, "magnetic_order": "ferromagnetic", "kind_of_order_is_decided_in_this_method": false}, "notes_on_the_results": {"notes": ["Both edges belong to the minority spin.", "The gap with spin–orbit coupling is HSE06's, less the 0.01 eV that the coupling takes from the gap in r²SCAN+U+rVV10 on this structure.", "The remaining notes are on the crystal's structure and ground state.", "The magnetic order is undecided, since the lowest states are too close to rank with confidence."]}, "run_times": {"this_property": ["HSE06 single point with band energies (9 atoms, 24 k-points, bands at 2 k-points, spin-polarised): 89 s on 16 vCPUs (Intel Xeon)."]}}